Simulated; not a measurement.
{"formula": "TaB2", "space_group": "P6/mmm", "property": "the elastic constants, and the bulk, shear and Young's moduli", "method": {"name": "small strains, starting from the crystal as relaxed in BEEF-vdW", "program": "VASP 6.6.1", "run_in": "BEEF-vdW", "as_run": ["VASP strained the relaxed crystal, in BEEF-vdW."], "in_general": "The cell is strained slightly along each independent direction, its atoms are relaxed, and the elastic constants are read from the stresses, in the ground state's own method and magnetic order. The moduli are Hill's means for a dense polycrystal at 0 K. They say how a perfect crystal gives at first, and nothing of when it yields or breaks. Our DFT code, VASP or ABINIT gives the forces and stresses, and our own scripts fit the constants to them. Outside our DFT code they also relax the atoms, and they correct VASP's stress for its cutoff."}, "notes": ["VASP strained the relaxed crystal, in BEEF-vdW."], "values": {"bulk_modulus_in_GPa": 306, "shear_modulus_in_GPa": 197, "Young's_modulus_in_GPa": 487}, "structure": {"cell": {"a": 3.1, "c": 3.326}, "sites": [["Ta", "1a", 0, 0, 0], ["B", "2d", "1/3", "2/3", 0.5]], "relaxed_in": "BEEF-vdW", "starting_structure": "a measured one from the Crystallography Open Database"}, "notes_on_the_results": {"notes": ["Elastic constants in GPa (atoms relaxed under strains of about 2%, x along a and y in the plane of a and b): C₁₁ = 597, C₁₂ = 143, C₁₃ = 210, C₃₃ = 444, C₄₄ = 212.", "A polycrystal, by Hill's mean: bulk modulus 306 GPa, shear modulus 197 GPa, Young's modulus 487 GPa, Poisson's ratio 0.23."]}, "run_times": {"this_calculation": ["The learned potential PET-OMat, finite-difference Hessian to precondition DFT's relaxation, 4 runs (3 atoms): 1 to 11 s each on 4 vCPUs (AMD EPYC), summing to 20 s.", "VASP, BEEF-vdW relaxation in a fixed cell for the elastic constants, 4 runs (3 atoms, 12,672 k-points): from 67 s (1 step) to 5.8 min (2 steps) on 16 vCPUs, summing to 14 min.", "Together these used 3.7 vCPU-hours."]}}